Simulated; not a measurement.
{"material": "amorphous SiO₂/largely crystalline HfO₂ with an oxide layer of 75% Ti and 25% Nb", "family": "dipole layers between amorphous silica and largely crystalline hafnia", "design": {"dopant": "Ti", "codopant": "Nb", "share": 25}, "added_cations_1e14_per_cm2": {"Nb": 1.81, "Ti": 5.44}, "method": "Learned potentials made this structure. NEP89 quenched the two films, and PET-MAD relaxed them, and then, with every mass set to 25 u, melted the middle of the stack at 5000 K, held it at 3200 K for 4.5 ps, cooled it to 1400 K in 9 ps and then to 100 K, and relaxed it. r²SCAN at 500 eV (PAW, Γ point, dipole correction) then relaxed it for up to 12 steps, towards 0.12 eV/Å. Atoms tagged 0 stayed where the potentials put them, and those tagged 2 moved as one body. The undoped stacks' and crystalline oxides' values were calculated beforehand in the DFT code, with the same PAW files. A threshold shift is the vacuum step of a blank, which is the same stack with a layer of HfO₂, less this stack's.", "check_against_measurements": "This method missed its check: for six elements, differences between mean shifts were 0.32 V off, where 0.25 was allowed and predicting no change gives 0.44. That supports a large change's direction, and not its size. The other quantities are unchecked. No measured shift was compared for Nb. Measured with Ti alone, in other stacks: about +0.25 V for 1 nm of its oxide (Maeng et al., Applied Physics Letters 96, 082905, 2010).", "limits": "There is no silicon channel, gate metal or fixed charge, and the layer was put at the interface by hand. The potentials have no explicit long-range electrostatics. PET-MAD's energies favour large dipoles more than r²SCAN's do, so it probably exaggerates differences between layers. The slab's free faces can set its gap. The melt's height is fixed by an assumed volume for each oxide, which the added thickness mostly repeats.", "note": "This is one small glass. Its step scatters from glass to glass by 0.6 to 1.2 V, depending on the layer, so only the mean of many is a prediction. A state's shares are as the DFT code divides it among the atoms, and another division would give other shares.", "zero_of_the_shifts": "The blank only adds HfO₂ to HfO₂, which should shift nothing, yet its vacuum step lies 0.26 ± 0.05 V from that of the stack with no layer, for an unknown cause. So the zero of these shifts is unsure by about that much, and those from the blank were mostly more negative than the measured ones. This layer's mean shift is negative from the blank and positive from the stack with no layer, so the calculation doesn't show which way it moves a threshold.", "threshold_shift_of_all_cells_V": {"mean": -0.107, "standard_error": 0.066, "cells": 125, "mean_from_the_stack_with_no_layer": 0.155}, "r2SCAN": {"vacuum_step_hafnia_less_silica_eV": -1.154, "slab_gap_eV": 3.112, "highest_filled_state_shares": {"Si": 0.0, "O": 0.95, "Hf": 0.04, "Ti": 0.0, "Nb": 0.0}, "lowest_empty_state_shares": {"Si": 0.0, "O": 0.22, "Hf": 0.02, "Ti": 0.75, "Nb": 0.01}, "threshold_shift_V": -0.242, "largest_force_left_eV_per_angstrom": 0.097, "dopants": {"Nb": {"effective_coordination_number": 4.65, "oxygen_bond_angstrom": 1.946, "share_of_its_oxygens_on_Si": 0.0, "share_of_its_oxygens_on_Hf": 0.92}, "Ti": {"effective_coordination_number": 4.54, "oxygen_bond_angstrom": 1.879, "share_of_its_oxygens_on_Si": 0.36, "share_of_its_oxygens_on_Hf": 0.68}}, "Si_O_Si_bridges": 40, "oxygens_on_one_Si": 16, "O_O_bonds": 0}, "structure_from_the_learned_potentials": {"cell_angstrom": [10.5, 10.5, 29.0], "elements": "Si O O Si O O O O O O O O O O Si O O O O Si O Si O Si O O O Si O O Si O Si Si O O O O O Si O O Si Si Si Si Si O O O O O O Si Si O O O Si Si Si Si O O O O O O Si Si O O O O Hf O O Hf Hf O O Hf O O O O O Hf Hf O O Hf Hf O O Hf O O O O O Hf O O O Hf Hf Hf O O Hf O O O Hf O O O O O O O O Hf O Hf Hf Hf Hf O O O O O O O O Hf Hf Hf Hf O O O O O Ti Ti O Ti Nb O O O O O O O Nb Ti Ti O O O O Ti O O O", "tags": "1001111100110100100000001010110110011001000101000001100100111100111110012212212222211111122211212111212122211212122211221122112121112212122211111111111111111111111111111", "positions_angstrom": [[5.443, 5.083, 9.883], [6.033, 1.217, 6.313], [3.886, 8.082, 8.629], [3.112, 3.35, 10.977], [8.182, 1.873, 15.073], [8.749, 7.457, 13.707], [10.09, 0.038, 10.136], [6.622, 4.057, 10.37], [4.447, 2.524, 8.039], [1.002, 2.716, 5.276], [1.726, 3.873, 11.613], [0.408, 4.78, 13.895], [8.086, 0.843, 7.999], [1.551, 7.719, 9.768], [3.244, 1.565, 8.569], [6.092, 9.52, 7.845], [0.934, 6.315, 11.921], [9.304, 9.105, 8.048], [6.905, 5.936, 6.041], [1.547, 9.244, 5.88], [5.449, 5.414, 8.292], [9.769, 4.477, 8.509], [0.288, 3.91, 7.408], [2.596, 6.413, 6.003], [8.046, 2.699, 12.228], [10.462, 9.365, 5.601], [7.73, 9.892, 10.131], [6.982, 0.121, 7.015], [8.484, 8.555, 17.944], [3.958, 4.475, 10.194], [2.14, 1.703, 5.891], [9.85, 8.004, 10.894], [1.543, 5.048, 12.726], [4.805, 9.402, 8.816], [7.857, 9.764, 5.947], [9.04, 3.507, 9.635], [3.54, 8.122, 11.861], [8.753, 5.523, 7.818], [1.642, 5.239, 5.405], [7.595, 2.746, 13.82], [5.622, 3.816, 6.14], [9.032, 7.354, 5.984], [8.516, 5.862, 6.254], [9.052, 8.985, 14.106], [4.952, 2.414, 6.489], [10.254, 9.504, 11.435], [9.152, 8.893, 6.412], [4.192, 6.049, 5.983], [2.104, 0.169, 5.339], [2.278, 7.878, 5.298], [9.487, 4.816, 5.393], [2.812, 2.054, 10.036], [1.284, 9.579, 11.989], [5.515, 5.344, 6.656], [2.284, 7.912, 8.38], [5.244, 9.359, 10.339], [2.138, 6.531, 7.558], [2.01, 1.713, 7.527], [8.864, 10.296, 9.064], [2.691, 9.214, 12.693], [0.398, 6.818, 10.47], [8.119, 3.847, 10.995], [3.814, 0.082, 8.407], [1.738, 9.137, 7.483], [0.057, 5.573, 9.507], [9.285, 9.84, 12.718], [5.659, 6.425, 10.751], [4.029, 2.853, 12.214], [6.519, 9.976, 11.142], [0.465, 4.179, 5.818], [3.65, 2.209, 5.541], [2.936, 5.347, 13.437], [7.279, 10.132, 23.658], [2.031, 3.121, 23.675], [9.876, 6.774, 18.027], [2.031, 10.126, 23.663], [4.474, 6.618, 23.724], [1.965, 8.38, 19.585], [5.903, 3.121, 22.184], [9.718, 3.125, 23.721], [7.278, 3.128, 23.651], [0.658, 10.126, 22.191], [9.72, 6.628, 23.715], [6.04, 0.968, 11.518], [6.466, 10.02, 20.003], [9.641, 6.041, 16.168], [0.813, 3.222, 20.047], [8.754, 2.513, 17.051], [4.5, 3.681, 17.268], [2.031, 6.628, 23.674], [4.474, 3.116, 23.719], [0.66, 3.127, 22.2], [1.958, 4.891, 19.58], [0.784, 5.25, 17.943], [10.044, 4.876, 21.906], [7.212, 8.151, 19.568], [2.067, 8.374, 21.711], [0.764, 10.056, 20.035], [8.493, 6.491, 19.506], [5.463, 10.189, 16.371], [7.315, 8.375, 21.706], [9.042, 5.57, 13.699], [10.042, 8.377, 21.9], [0.783, 6.673, 20.063], [2.07, 4.878, 21.718], [8.573, 8.376, 23.288], [3.323, 1.368, 23.296], [6.95, 1.363, 19.452], [3.514, 9.426, 19.01], [7.317, 4.884, 21.702], [0.518, 1.385, 19.231], [4.474, 10.118, 23.722], [1.685, 6.553, 15.595], [9.72, 10.126, 23.714], [8.57, 1.376, 23.285], [7.314, 1.377, 21.7], [5.804, 5.174, 18.195], [2.271, 1.545, 18.239], [10.042, 1.379, 21.901], [4.787, 1.369, 21.9], [10.325, 3.35, 16.107], [7.807, 9.404, 15.103], [4.792, 4.872, 21.909], [3.323, 8.368, 23.297], [6.409, 3.234, 20.084], [1.544, 8.674, 15.926], [8.57, 4.876, 23.288], [3.82, 0.314, 17.678], [5.904, 10.122, 22.189], [6.051, 6.632, 20.127], [6.553, 3.032, 16.796], [2.583, 8.471, 14.138], [2.067, 1.381, 21.712], [4.791, 8.37, 21.906], [8.4, 4.209, 18.289], [7.28, 6.627, 23.668], [2.295, 10.488, 16.269], [0.661, 6.627, 22.197], [5.909, 6.622, 22.194], [3.326, 4.869, 23.302], [3.634, 6.628, 14.772], [5.281, 6.947, 13.703], [1.352, 1.692, 14.403], [10.434, 1.219, 17.243], [7.501, 0.682, 17.32], [10.375, 9.087, 15.03], [0.825, 4.984, 16.069], [4.527, 6.898, 17.754], [4.287, 1.977, 16.067], [5.283, 7.621, 12.061], [7.143, 4.924, 19.463], [7.665, 4.299, 14.274], [3.214, 6.701, 19.042], [6.036, 8.063, 17.851], [3.614, 0.053, 12.901], [8.708, 5.136, 11.787], [3.652, 7.935, 16.541], [4.354, 5.53, 16.327], [1.455, 1.951, 16.096], [4.803, 1.385, 12.757], [7.173, 9.393, 16.773], [5.181, 1.578, 18.457], [3.504, 3.972, 18.901], [8.902, 1.777, 19.109], [2.335, 3.733, 16.285], [6.097, 1.487, 15.959], [0.843, 8.191, 17.831], [6.554, 8.959, 12.378], [6.054, 2.056, 14.017]]}, "structure_after_r2SCAN": {"cell_angstrom": [10.5, 10.5, 29.0], "elements": "Si O O Si O O O O O O O O O O Si O O O O Si O Si O Si O O O Si O O Si O Si Si O O O O O Si O O Si Si Si Si Si O O O O O O Si Si O O O Si Si Si Si O O O O O O Si Si O O O O Hf O O Hf Hf O O Hf O O O O O Hf Hf O O Hf Hf O O Hf O O O O O Hf O O O Hf Hf Hf O O Hf O O O Hf O O O O O O O O Hf O Hf Hf Hf Hf O O O O O O O O Hf Hf Hf Hf O O O O O Ti Ti O Ti Nb O O O O O O O Nb Ti Ti O O O O Ti O O O", "tags": "1001111100110100100000001010110110011001000101000001100100111100111110012212212222211111122211212111212122211212122211221122112121112212122211111111111111111111111111111", "positions_angstrom": [[5.476, 5.08, 9.879], [6.033, 1.217, 6.313], [3.886, 8.082, 8.629], [3.087, 3.371, 10.951], [8.174, 1.756, 14.903], [8.583, 7.402, 13.481], [10.112, 0.076, 10.075], [6.642, 4.041, 10.341], [4.447, 2.524, 8.039], [1.002, 2.716, 5.276], [1.656, 3.925, 11.441], [0.37, 4.703, 13.754], [8.086, 0.843, 7.999], [1.539, 7.726, 9.756], [3.244, 1.565, 8.569], [6.092, 9.52, 7.845], [0.869, 6.382, 11.892], [9.304, 9.105, 8.048], [6.905, 5.936, 6.041], [1.547, 9.244, 5.88], [5.449, 5.414, 8.292], [9.769, 4.477, 8.509], [0.288, 3.91, 7.408], [2.596, 6.413, 6.003], [8.057, 2.592, 12.103], [10.462, 9.365, 5.601], [7.736, 9.973, 10.147], [6.982, 0.121, 7.015], [8.408, 8.461, 17.715], [3.998, 4.47, 10.213], [2.14, 1.703, 5.891], [9.795, 8.036, 10.779], [1.475, 5.06, 12.59], [4.805, 9.402, 8.816], [7.857, 9.764, 5.947], [9.055, 3.475, 9.593], [3.571, 8.081, 11.746], [8.753, 5.523, 7.818], [1.642, 5.239, 5.405], [7.586, 2.648, 13.673], [5.622, 3.816, 6.14], [9.032, 7.354, 5.984], [8.516, 5.862, 6.254], [8.96, 8.901, 13.916], [4.952, 2.414, 6.489], [10.247, 9.514, 11.343], [9.152, 8.893, 6.412], [4.192, 6.049, 5.983], [2.104, 0.169, 5.339], [2.278, 7.878, 5.298], [9.487, 4.816, 5.393], [2.835, 2.044, 10.04], [1.277, 9.542, 11.886], [5.515, 5.344, 6.656], [2.284, 7.912, 8.38], [5.287, 9.31, 10.318], [2.138, 6.531, 7.558], [2.01, 1.713, 7.527], [8.863, 10.312, 9.049], [2.683, 9.152, 12.565], [0.354, 6.844, 10.424], [8.145, 3.815, 10.95], [3.814, 0.082, 8.407], [1.738, 9.137, 7.483], [0.047, 5.577, 9.491], [9.26, 9.838, 12.607], [5.733, 6.433, 10.724], [3.89, 2.872, 12.269], [6.486, 10.074, 11.106], [0.465, 4.179, 5.818], [3.65, 2.209, 5.541], [2.896, 5.329, 13.267], [7.174, 10.053, 23.392], [1.926, 3.042, 23.409], [9.765, 6.592, 17.772], [1.926, 10.047, 23.397], [4.369, 6.539, 23.458], [1.837, 8.285, 19.331], [5.798, 3.042, 21.918], [9.613, 3.046, 23.455], [7.173, 3.05, 23.385], [0.553, 10.048, 21.925], [9.615, 6.55, 23.449], [5.876, 1.06, 11.313], [6.366, 9.941, 19.742], [9.542, 5.948, 15.866], [0.728, 3.146, 19.783], [8.698, 2.462, 16.841], [4.462, 3.575, 17.052], [1.926, 6.55, 23.408], [4.369, 3.037, 23.453], [0.555, 3.049, 21.934], [1.875, 4.806, 19.329], [0.722, 5.145, 17.683], [9.938, 4.797, 21.64], [7.136, 8.075, 19.324], [1.962, 8.295, 21.445], [0.646, 9.966, 19.772], [8.407, 6.426, 19.299], [5.384, 10.098, 16.159], [7.21, 8.297, 21.44], [8.985, 5.536, 13.743], [9.937, 8.298, 21.634], [0.673, 6.57, 19.808], [1.965, 4.8, 21.452], [8.468, 8.298, 23.022], [3.218, 1.29, 23.03], [6.859, 1.279, 19.19], [3.397, 9.333, 18.784], [7.212, 4.805, 21.436], [0.438, 1.304, 18.988], [4.369, 10.04, 23.456], [1.651, 6.457, 15.425], [9.615, 10.048, 23.448], [8.465, 1.297, 23.019], [7.209, 1.298, 21.434], [5.745, 5.073, 17.943], [2.181, 1.451, 17.979], [9.937, 1.301, 21.635], [4.682, 1.291, 21.634], [10.272, 3.268, 15.906], [7.746, 9.379, 14.914], [4.687, 4.794, 21.643], [3.218, 8.289, 23.031], [6.338, 3.161, 19.808], [1.448, 8.55, 15.735], [8.465, 4.797, 23.022], [3.736, 0.193, 17.446], [5.8, 10.043, 21.923], [5.959, 6.547, 19.852], [6.524, 2.907, 16.639], [2.544, 8.382, 13.987], [1.962, 1.302, 21.446], [4.686, 8.291, 21.64], [8.391, 4.241, 18.021], [7.175, 6.549, 23.402], [2.215, 10.372, 16.045], [0.556, 6.548, 21.931], [5.804, 6.544, 21.928], [3.221, 4.791, 23.036], [3.625, 6.587, 14.592], [5.31, 6.966, 13.616], [1.222, 1.544, 14.184], [10.333, 1.112, 17.011], [7.419, 0.571, 17.14], [10.292, 8.913, 14.83], [0.867, 4.836, 15.815], [4.456, 6.791, 17.573], [4.255, 1.891, 15.814], [5.336, 7.676, 11.987], [7.08, 4.854, 19.22], [7.605, 4.188, 14.162], [3.115, 6.608, 18.837], [5.967, 7.962, 17.612], [3.584, -0.004, 12.799], [8.738, 5.057, 11.786], [3.587, 7.847, 16.369], [4.277, 5.437, 16.128], [1.361, 1.806, 15.868], [4.713, 1.378, 12.654], [7.104, 9.293, 16.571], [5.067, 1.487, 18.22], [3.412, 3.875, 18.639], [8.816, 1.751, 18.879], [2.284, 3.607, 16.002], [6.048, 1.366, 15.765], [0.718, 8.045, 17.6], [6.491, 9.137, 12.402], [6.052, 1.959, 13.846]]}, "run_times": ["melt and quench of 2 cells with the learned potential PET-MAD, 64 runs (169 atoms): 2,472 to 5,498 s each on 4 vCPUs (AMD EPYC, Intel Xeon).", "r²SCAN relaxation, 127 runs (169 atoms): 113 to 826 s each on 16 vCPUs (AMD EPYC, Intel Xeon).", "HSE06 single point, 4 runs (169 atoms): 507 to 950 s each on 16 vCPUs (AMD EPYC, Intel Xeon)."]}